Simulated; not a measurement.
{"formula": "Hg3(AsO4)Cl", "space_group": "P2_13", "property": "orbital make-up of the electronic states", "method": {"name": "r²SCAN, with Löwdin's projections of the states", "program": "our DFT code", "known_error": "In our tests on 61 crystals, our DFT code and VASP agreed within 0.05 eV on a centre and 1 point on a share nine times in ten, but another choice of orbitals often changes a share by 10 to 60% of itself, and typically moves a centre by 0.1 eV, or by 0.3 for an early metal's d and 0.7 for a metal's p."}, "notes": ["Our DFT code projects the states on free atoms' orbitals, made orthogonal by Löwdin's method, and our own script averages over energy, so counts and shares are approximate.", "A shell's centre is the mean energy of the middle 80% of its filled states, over all its element's atoms, and its marks are the means around their 10% and 90% points. Its count includes its share of the bonds, so a formally empty shell has one too.", "What a shell has below the lowest energy that is counted, as in the 2s bands of N, O and F, is left out, so its count can be short.", "Energies are from the valence-band top, and states are counted down to −12 eV, or −17 for Hg 5d and As 4s. A shell may have gaps between its marks, so its centre is a mean and needn't be a level. Weight in a distant band can pull a mark far out, and the centre too.", "The shares of the highest filled and the lowest empty state are means over any states that are degenerate with them. Those within 0.3 eV can differ, since a flatter band nearby can outweigh that state.", "These states are calculated without spin–orbit coupling, which would split Hg 5d.", "The remaining notes are on the crystal's structure and ground state.", "The gap in r²SCAN is typically 20 to 30% too narrow, by our tests."], "caution": "Some of these results are doubtful; see the notes after them.", "values": {"filled_shells": {"Hg 5d": {"electrons_per_atom": 9.9, "centre_eV": -5.29, "lower_mark_eV": -6.6, "upper_mark_eV": -3.5}, "As 4s": {"electrons_per_atom": 0.5, "centre_eV": -8.77, "lower_mark_eV": -9.1, "upper_mark_eV": -6.5}, "As 4p": {"electrons_per_atom": 1.2, "centre_eV": -4.77, "lower_mark_eV": -6.6, "upper_mark_eV": -2.7}, "O 2p": {"electrons_per_atom": 5.1, "centre_eV": -2.75, "lower_mark_eV": -6.5, "upper_mark_eV": -0.8}, "Cl 3p": {"electrons_per_atom": 5.7, "centre_eV": -1.32, "lower_mark_eV": -3.7, "upper_mark_eV": -0.3}}, "shares_within_0.3_eV_of_the_valence_band_top_percent": {"Cl 3p": 43, "O 2p": 23, "Hg 5d": 6, "the rest": 27}, "shares_within_0.3_eV_of_the_conduction_band_bottom_percent": {"O 2p": 10, "Cl 3p": 6, "As 4s": 4, "Hg 5d": 3, "As 4p": 2, "the rest": 74}, "shares_of_the_highest_filled_state_percent": {"Cl 3p": 42, "O 2p": 23, "Hg 5d": 6, "the rest": 29}, "shares_of_the_lowest_empty_state_percent": {"O 2p": 8, "Cl 3p": 7, "As 4s": 5, "Hg 5d": 2, "As 4p": 2, "the rest": 75}}, "structure": {"cell": {"a": 8.464}, "sites": [["Hg", "12b", 0.0539, 0.3995, 0.3542], ["As", "4a", 0.4807, 0.4807, 0.4807], ["O", "4a", 0.3665, 0.3665, 0.3665], ["O", "12b", 0.1006, 0.1264, 0.3965], ["Cl", "4a", 0.7336, 0.7336, 0.7336]], "relaxed_in": "r²SCAN", "starting_structure": "a measured one from the Crystallography Open Database"}, "ground_state": {"method": "r²SCAN", "program": "our DFT code", "energy_above_hull_meV_per_atom": 0, "magnetic_order": "none"}, "notes_on_the_results": {"notes": ["The rest of the states lies in shells that aren't named, such as most elements' outer s, or in no orbital, as between the atoms. At the conduction-band bottom it is so large that the named shells are a poor description. Most metals' empty p shells aren't projected on, so their neighbours' counts and shares take in part of that weight."]}, "run_times": {"this_property": ["Our DFT code, r²SCAN single point with density of states (36 atoms, 3×3×3 k-mesh, 7×7×7 k-mesh for the density of states): 57 s on 16 vCPUs (AMD EPYC)."]}}